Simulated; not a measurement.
{"formula": "BaBPO5", "space_group": "P3_121", "property": "second-order optical susceptibility", "method": {"name": "r²SCAN perturbation theory to third order, for the electrons at low frequency with the ions held", "program": "The DFT code, with our own scripts for the figures over directions", "known_error": "In our tests on 17 crystals with gaps over 1.5 eV in r²SCAN, a main entry was typically 15% from the one measured with infrared light and at worst 3 times it, in NaNO₂, and small entries were far rougher."}, "notes": ["The response has local fields but no excitons, and keeps r²SCAN's own gap, which is about 6.4 eV on its k-mesh, though a mesh can miss the band edges.", "d is half of χ⁽²⁾, in Voigt's notation with x along a and z along c. Symmetry, and Kleinman's at low frequency, gives the entries that aren't listed, and all change sign in the inverted crystal.", "A powder's d is Kurtz and Perry's root mean square over orientations, which ignores phase matching. The largest d is a size, without its sign.", "Miller's ratio is the powder's d over the cube of the mean linear susceptibility.", "The remaining notes are on the crystal's structure and ground state.", "The gap in r²SCAN is typically 20 to 30% too narrow, by our tests."], "values": {"powder_d_pm_per_V": 0.01, "largest_d_with_pump_and_harmonic_polarised_alike_pm_per_V": 0.01, "light_polarised_for_that_d": "along a", "d_pm_per_V": {"d11": 0.01}, "refractive_indices_for_light_polarised": {"across c": 1.653, "along c": 1.682}, "miller_ratio_pm_per_V": 0.001}, "structure": {"cell": {"a": 7.136, "c": 6.996}, "sites": [["Ba", "3a", 0.3939, 0, "1/3"], ["B", "3a", 0.9068, 0, "1/3"], ["P", "3b", 0.389, 0, "5/6"], ["O", "3b", 0.9596, 0, "5/6"], ["O", "6c", 0.1391, 0.3216, 0.0368], ["O", "6c", 0.1432, 0.5702, 0.2994]], "relaxed_in": "r²SCAN", "starting_structure": "a calculated one from the Materials Project"}, "ground_state": {"method": "r²SCAN", "program": "dft", "energy_above_hull_meV_per_atom": 0, "magnetic_order": "none"}, "run_times": {"this_property": ["r²SCAN DFPT Raman tensors and χ⁽²⁾ with their ground state (24 atoms, 3×3×3 k-mesh, further k-points of its own for the field's response): 43 s on 16 vCPUs (AMD EPYC)."]}}